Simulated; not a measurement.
{"film": "amorphous In–Zn oxide (In:Zn = 1:3)", "defect": "one F in place of an O", "series": "F atoms in place of O in amorphous In–Zn oxide (In:Zn = 1:3), from site to site", "method": "Plane-wave PAW DFT in our DFT code, at the one k-point (¼, ¼, ¼) and at the film's own fixed lattice. r²SCAN found the structures, with the middle of a smooth cutoff at 330 eV in the searches and then at 540 eV. HSE06, DD-PBE0 and HISS are single points at those structures, at 510 eV. DD-PBE0 has 1/ε∞ = 0.252 of exact exchange, by the film's calculated ε∞, and HISS is a double range-separated hybrid. An even number of electrons was relaxed without spin, and then tested for a lower magnetic state in r²SCAN, but not in the hybrids. \"HSE06, relaxed\" is no single point, but has each structure converged again in HSE06. At each charge DFT relaxed starting structures about the site. Where a first round of those gave a form of the wanted sort, with an even number of electrons, a learned potential proposed more. The lowest form of that sort was taken, which needn't be the lowest in the cell. Where hops were searched, it then settled, step by step, into any lower minimum that it reaches with its charge kept, either over less than 0.2 eV or, if that minimum is no hop away, by a way no higher than its lowest hop. The film wasn't annealed about it. At +1 it's the ion F⁻ at the chosen O's site, or within 2.5 Å of it. At −1, r²SCAN searched for a form that traps two further electrons on metals, of which one lies within 4.2 Å of that site or of the ion. Where there is none, or the level (+1/−1) lies over the conduction edge, it's a shallow donor as far as this search shows, and any such trap is at most metastable. Its starts had the ion at or beside its site, so that form and level are for an ion that has had no time to diffuse away. Parting into a neutral vacancy and a distant ion is often lower, and is estimated apart, where both were calculated. That adds the vacancy's formation energy to that of the added ion that is its cell's lowest in r²SCAN, with no interaction or barrier. Charge 0 wasn't searched, since all three traps of one electron that we tested gave it to the band in a larger cell. A formation energy has the Fermi level at the same method's conduction edge, counts F from ½F₂ and O from ½O₂ at rest, and has Kumagai and Oba's correction for a charge's images. A level (q/q′) is the Fermi level at which those charges' lowest forms tie. Unless they say otherwise, levels are counted from the same method's conduction edge in the perfect cell, with its atoms at rest, so a positive one is in the band. The valence edge is that cell's highest filled level, and a level under it means that the holes would rather be in the band. Two charges' forms may lie at different places, and what is calculated from both then includes the energy of that move. The edges are from a 2×2×2 mesh through Γ. Electrons that spread over more than a quarter of the atoms are the band's, and give no value. Atoms' charges and spins, lengths and harmonic wavenumbers are r²SCAN's, the last with all but the defect's own atoms held. A free energy adds the ideal gases, those atoms' modes and an O₂'s spin states, less the chosen O's three modes for each O of the film that those atoms include or replace, and no other change in the film's vibrations or edges. To see whether the glass itself had relaxed, each of r²SCAN's forms was undone and relaxed, which can miss a gain. A form one hop away wasn't, and may include one. It's the end of a hop that was recorded, and others may end lower. In, Ga and Zn count as bonded to O, F or N within 2.65, 2.35 and 2.5 Å, and to Cl within 0.35 more. Two anions are bonded within 2.1 Å, or 2.3 with Cl. A metal's count of O leaves out an added O₂. Its bond to O is broken or made if it passes that length by 0.15 Å on both sides. Coordinates are in Å from the middle of the defect's anions, or from the O that has most of a lone hole, as are a form's distances to the chosen site and to other forms. The film's change leaves out any atom that is added or taken out, with its bonds.", "film's_making": "The film is modelled by 7 cubic, periodic and stoichiometric cells of 153 atoms, with no surface and no hydrogen of their own. A learned potential cooled each from a melt, at 30 K/ps from 1,900 to 700 K, at no pressure. Most compositions were cooled more slowly, but those like this one then tend to crystallise. 3 more of this film's cells were dropped for beginning to crystallise. r²SCAN relaxed the cells to zero pressure, though a cube keeps a shear stress of about 1 GPa, and aged them: it put a vacancy (neutral, and +2) or a proton at each O, or a hydride beside each metal atom, relaxed, undid that and relaxed again, and kept any form that was over 0.04 eV lower with no O–O or metal–metal bond. A wider search can still find lower ones. A sputtered or ALD film isn't made so, and its structure may differ.", "known_errors": "At 30 sites of ten such defects in three compositions, r²SCAN's search was repeated with up to twice the starts and other random shakes. Of their 55 forms, 51 kept their energy within 0.05 eV. The other four differed by 0.3 to 0.5 eV (20 to 35% of r²SCAN's mean gap), two each way, so a search can miss a lower form. The two that fell were among the five traps beside F or Cl, so the level (+1/−1) may well be too high, there by 0.15 eV. In cells four times as large, relaxed again in r²SCAN at the lower cutoff and with no new search, 55 formation energies moved by 0.13 eV, and 39 levels by 0.12 (root mean squares; both about 9% of that gap). Those of charged added O, of two holes and of two trapped electrons moved by up to 0.5. At the same structures, 16 r²SCAN levels differed in VASP by 0.04 eV, and 47 formation energies by 0.08 (root mean squares; 3 and 6% of that gap). From each method's conduction edge, 27 two-electron levels of added O, and of N, F or Cl in an O's place, lay on average 0.60 eV higher in r²SCAN than in the RPA with G₀W₀'s edge, and 0.42 higher in HSE06 (20 and 14% of G₀W₀'s gap). DD-PBE0's and HISS's differed from the RPA's by 2 and 4% of it (root mean squares).", "lab_check": "No energy or level of this defect in an amorphous film was compared with a measurement, so those and their trends with composition are unchecked. In crystals, the enthalpies of making ZnF₂ and GaF₃ from their metals' oxides and F₂, with O₂ given off, were compared with measured ones, at 298 K and with r²SCAN's harmonic modes. HSE06's were 2.5% off (0.05 eV for each F; a root mean square), within our bar of 0.2 eV, r²SCAN's and DD-PBE0's 3%, and HISS's 6%. In crystalline In₂O₃ and ZnO, r²SCAN's search found no form that traps further electrons. That agrees with measured films of In₂O₃ and (Mg,Zn)O, in which F is a shallow donor, though most of their F gives no carrier. HSE06's gap of amorphous InGaZnO₄ is 21% under measured ones, and DD-PBE0's and HISS's are 8 to 9% over.", "cell": {"atoms": "In18 Zn54 O81", "side_Å": 12.35, "film's_density_g/cm³": 6.03}, "site": "cell 1, site 129 (In3Zn), an O that was chosen at random, apart from its cell's others", "that_O_in_the_perfect_film": {"its_metals_(and_how_many_O_each_has)": "Zn at 2.02 Å (4 O), In at 2.11 Å (5 O), In at 2.11 Å (6 O), In at 2.45 Å (6 O)", "Bader_charge_e": -1.28, "electron's_potential_energy_over_the_mean_at_O_eV": 0.07, "atoms_within_3.5_Å_of_it_xyz": "O 0.00 0.00 0.00; Zn -1.01 0.02 1.75; In 0.05 -0.61 -2.02; In 2.05 0.01 0.50; In -1.47 1.87 -0.57; O -0.71 2.10 1.37; O -1.93 0.30 -1.98; O 2.17 -0.96 -1.58; O -1.22 -2.60 -0.10; Zn -2.59 -1.17 -0.61; O 2.33 2.02 -0.37; O -2.85 -0.40 1.19; Zn 1.21 2.68 1.12; O 2.11 -2.06 1.48; O -0.09 2.70 -1.91; O 2.00 1.27 2.37; O -0.04 -0.64 3.31"}, "cell's_gap_eV": {"r²SCAN": 0.95, "HSE06": 2.07, "DD-PBE0": 2.78, "HISS": 2.97, "HSE06, relaxed": 2.12}, "calculated_static_permittivity_in_the_correction": 13.3, "charges": [{"charge": "+1", "starting_structures": "34", "it_is": "a fluoride ion", "its_anions": [{"atom": "F", "its_metals_(and_how_many_O_each_has)": "In at 2.17 Å (5 O), Zn at 2.18 Å (3 O), In at 2.25 Å (4 O)", "Bader_charge_e": -0.8}], "from_the_chosen_site_Å": 0.24, "film's_change": {"furthest_move": "Zn by 1.10 Å", "move_over_0.5_Å": "2 Zn", "bonds_broken": "2 Zn–O", "bonds_made": "2 Zn–O"}, "atoms_within_3.5_Å_xyz": "F 0.00 0.00 0.00; In 2.12 0.06 0.46; Zn -1.20 0.27 1.81; In 0.11 -0.45 -2.20; O -0.79 2.15 1.12; O 2.03 -0.94 -1.49; O -1.17 -2.45 -0.29; O -1.82 0.45 -2.06; In -1.58 2.18 -0.84; Zn -2.55 -1.01 -0.77; O -2.87 -0.30 1.03; O 2.23 2.06 -0.50; Zn 1.13 2.73 1.00; O 2.12 -1.96 1.37; O -0.07 -0.53 3.16; O 1.97 1.36 2.23; In 0.72 -3.30 0.57", "its_own_atoms'_wavenumbers_cm⁻¹": [358, 312, 186], "formation_energy_eV": {"r²SCAN": -1.57, "HSE06": -1.33, "DD-PBE0": -1.03, "HISS": -0.95, "HSE06, relaxed": -1.31}, "of_which_the_images'_correction_in_r²SCAN_eV": 0.11, "to_add_for_a_free_energy_eV": {"against": "1 bar of F₂ and 0.2 bar of O₂", "100 °C": -0.06}}, {"charge": "−1", "starting_structures": "42, of which 42 shared their charge with a band, or had no bond to hold it", "no_form": "r²SCAN found none here, and the hybrids weren't tried."}], "levels_from_the_conduction_edge_eV": "None was found: in r²SCAN no form kept further electrons at the defect, so there it's probably a shallow donor.", "formation_energy_of_this_site's_bare_vacancy,_before_any_settling_elsewhere,_by_charge_eV": {"+2": {"r²SCAN": 2.19, "HSE06": 2.37, "DD-PBE0": 3.01, "HISS": 3.47, "HSE06, relaxed": 2.41}, "0": {"r²SCAN": 3.46, "HSE06": 3.29, "DD-PBE0": 3.34, "HISS": 3.92, "HSE06, relaxed": 3.28}}, "energy_of_filling_it_from_½F₂,_with_electrons_at_the_conduction_edge_eV": {"from charge 0 to +1": {"r²SCAN": -5.04, "HSE06": -4.63, "DD-PBE0": -4.36, "HISS": -4.87, "HSE06, relaxed": -4.59}, "from charge +2 to +1": {"r²SCAN": -3.76, "HSE06": -3.7, "DD-PBE0": -4.04, "HISS": -4.43, "HSE06, relaxed": -3.73}}, "if_it_parts_into_that_vacancy_and_a_distant_ion": {"added_ions_compared_in_this_cell": 2, "formation_energy_of_the_lowest_at_−1_eV": {"r²SCAN": -2.63, "HSE06": -2.61, "DD-PBE0": -2.93, "HISS": -3.31, "HSE06, relaxed": -2.63}, "its_sum_with_the_neutral_vacancy's_eV": {"r²SCAN": 0.83, "HSE06": 0.69, "DD-PBE0": 0.4, "HISS": 0.61, "HSE06, relaxed": 0.65}, "level_(+1/−1)_with_that_sum,_from_the_conduction_edge_eV": {"r²SCAN": 1.2, "HSE06": 1.01, "DD-PBE0": 0.71, "HISS": 0.78, "HSE06, relaxed": 0.98}, "note": "The bare vacancy is shallow in r²SCAN, so the band may take its electrons."}, "note_on_the_runs": "A run of rough relaxations has up to four, with the time of all and the steps of the longest.", "run_times": ["rough r²SCAN relaxations of a search, in our DFT code, 22 runs (153 atoms): 64 to 1,388 s each on 4 vCPUs (AMD EPYC, Intel Xeon).", "relaxations with a learned potential, and not DFT (153 atoms): 6 s on one shared H100.", "r²SCAN relaxation and single point, in our DFT code, 2 runs (153 atoms): 288 to 441 s each on 8 vCPUs (Intel Xeon).", "single points in HSE06, DD-PBE0, HISS, with the search for lower states, in our DFT code (153 atoms): 44 s on one H100.", "HSE06 relaxation and single point, in our DFT code (153 atoms): 26 s on one H100.", "r²SCAN force constants by finite differences, in our DFT code, 2 runs (153 atoms): 203 to 204 s each on 8 vCPUs (AMD EPYC).", "the molecule F₂ in each method, with its modes, in our DFT code (2 atoms): 129 s on 8 vCPUs (AMD EPYC).", "the molecule O₂ in each method, in our DFT code (2 atoms): 72 s on one H200.", "rough r²SCAN relaxations of a search, in our DFT code (153 atoms): 41 s on 8 vCPUs (AMD EPYC).", "r²SCAN relaxation and single point, in our DFT code (153 atoms): 15 s on one H200.", "single points in HSE06, DD-PBE0, HISS, with the search for lower states, in our DFT code (153 atoms): 46 s on one H200.", "HSE06 relaxation and single point, in our DFT code (153 atoms): 18 s on one H200.", "single points in r²SCAN, HSE06, DD-PBE0, HISS, with the search for lower states, in our DFT code (153 atoms): 107 s on one H200.", "single points in HSE06, with the search for lower states, in our DFT code (153 atoms): 33 s on one H200."]}